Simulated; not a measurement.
{"formula": "La3Pd3Cu", "space_group": "C2/m", "property": "electric field gradients and quadrupole couplings", "method": {"name": "r²SCAN", "program": "our DFT code", "known_error": "In our tests on 74 crystals, 83 quadrupole couplings of various elements lay typically 10% from the measured ones, and within 25% four times in five, though small ones can be far off."}, "notes": ["The gradients are for atoms at rest. Vzz is the tensor's principal value of largest size. A coupling is the size of eQVzz/h, for the isotope's tabulated quadrupole moment Q (Stone, IAEA, INDC(NDS)-0833, 2021). A site's number counts its element's sites in the structure's order."], "caution": "Some of these results are doubtful; see the notes after them.", "structure": {"cell": {"a": 11.12, "b": 4.148, "c": 15.575, "beta": 110.83}, "sites": [["La", "4i", 0.0645, 0, 0.4005], ["La", "4i", 0.0971, 0, 0.9216], ["La", "4i", 0.2486, 0, 0.2296], ["Pd", "4i", 0.3747, 0, 0.4436], ["Pd", "4i", 0.3739, 0, 0.9237], ["Pd", "4i", 0.4697, 0, 0.7668], ["Cu", "4i", 0.2505, 0, 0.6244]], "relaxed_in": "r²SCAN", "starting_structure": "a calculated one from the Alexandria database"}, "values": {"sites": {"La1": {"Vzz_1e21_V_per_m2": 3.01, "asymmetry": 0.53, "isotope": "139La", "quadrupole_coupling_size_MHz": 15.0, "highest_NQR_line_MHz": 3.12}, "La2": {"Vzz_1e21_V_per_m2": 3.29, "asymmetry": 0.23, "isotope": "139La", "quadrupole_coupling_size_MHz": 16.4, "highest_NQR_line_MHz": 3.49}, "La3": {"Vzz_1e21_V_per_m2": -4.12, "asymmetry": 0.88, "isotope": "139La", "quadrupole_coupling_size_MHz": 20.5, "highest_NQR_line_MHz": 4.04}, "Pd1": {"Vzz_1e21_V_per_m2": 9.52, "asymmetry": 0.67, "isotope": "105Pd", "quadrupole_coupling_size_MHz": 152, "highest_NQR_line_MHz": 42.4}, "Pd2": {"Vzz_1e21_V_per_m2": 5.24, "asymmetry": 0.4, "isotope": "105Pd", "quadrupole_coupling_size_MHz": 83.6, "highest_NQR_line_MHz": 24.4}, "Pd3": {"Vzz_1e21_V_per_m2": 5.6, "asymmetry": 0.85, "isotope": "105Pd", "quadrupole_coupling_size_MHz": 89.3, "highest_NQR_line_MHz": 24.2}, "Cu": {"Vzz_1e21_V_per_m2": 6.51, "asymmetry": 0.35, "Vzz_axis": "at 86° to its shortest bond (to Pd)", "isotope": "63Cu", "quadrupole_coupling_size_MHz": 34.6, "highest_NQR_line_MHz": 17.7}}}, "ground_state": {"method": "r²SCAN", "program": "our DFT code", "energy_above_hull_meV_per_atom": 33, "magnetic_order": "none"}, "notes_on_the_results": {"notes": ["By Löwdin's projections, Cu's d orbitals hold 9.72 electrons, and dxy + dx²−y² − (dxz + dyz)/2 − dz² is +0.01, with z along the axis of Vzz. These counts move charge from anions to cations, so they compare only between sites with like neighbours, and to about 0.03 electron. A positive imbalance makes Vzz more positive, but uneven p orbitals, which aren't counted, often outweigh it.", "The gradient at Pd1, Pd2 and Pd3 is what is left of large parts that cancel. In our repeats of gradients over 0.3 × 10²¹ V/m² that passed our other checks, our DFT code's and VASP's sizes differed by over a quarter at 3 of 36 sites of Pd and 12 of 55 of Pt.", "At La1, La2, La3, Pd1, Pd2 and Pd3, a coarser mesh of k-points may change the gradient by up to a quarter, or by 0.04 × 10²¹ V/m² where it is small.", "Where the asymmetry is near 1, Vzz's sign and axis say little."]}, "run_times": {"this_property": ["Our DFT code, r²SCAN single point with electric field gradients, 2 runs (14 atoms): 41 s (288 k-points) and 83 s (576 k-points) on 16 vCPUs (Intel Xeon).", "Our DFT code, r²SCAN single point (14 atoms, 288 k-points): 23 s on 16 vCPUs (AMD EPYC).", "Together these used 39 vCPU-minutes."]}}